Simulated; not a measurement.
{"step": "CH* → C* + H*", "covered_by": "N*, 4 in the cell, or 3.9 a nm²", "face": "Ir(111)", "about": "Part of a network of reactions for the thermal atomic layer deposition of Ir on itself. The slab was cut from the crystal at rev-vdW-DF2's lattice (a = 3.859 Å), and is 11.1 Å thick, with its lowest 67% of atoms held. In rev-vdW-DF2's tests of this slab with Cl, CO and an adatom, a finer k-mesh than the energies' moved an energy of adsorption by up to 0.02 eV (1.0%), a wider cell (where the site was the same) by 0.05 eV (2.3%), and more held layers by 0.06 eV (2.9%), where the percentages are of those energies' mean size.", "method": "Plane-wave PAW DFT in our DFT code. rev-vdW-DF2 made the structures and vibrations, from starts that learned potentials proposed, and r²SCAN+rVV10, optB88-vdW and RPBE are single points on those structures. optB88-vdW is close kin to rev-vdW-DF2, so their agreement shows little. RPBE has no dispersion, so it binds large fragments too weakly, to the slab and to each other. A star marks what is adsorbed. Energies are electronic, with no zero-point energy unless they say so. PET-MAD ran with D3 dispersion. The slab is Ir96, with its lowest 64 atoms held, in a cell of 1.03 nm² by 27.5 Å, with a dipole correction. Its k-mesh is 2×2 shifted for structures and 3×3 shifted for energies, which are extrapolated from a Gaussian smearing of 0.2 eV. Each energy had a search for lower electronic states. rev-vdW-DF2's also tested for a magnet, and the other methods have spin only where it found one. In a bond or a structure the slab's atoms are marked (s) and the layer's (l), and z is from the slab's highest atom under the layer alone. Atoms count as bonded within 1.22 times the sum of their covalent radii plus 0.1 Å, and hollows of different stacking aren't told apart. Wavenumbers are with the slab held still, so by the reduced mass the stretch of a bond to one of its atoms is too low, by up to about half where that atom is much the lighter. The layer is held still too, so the stretch of a heavy atom's bond to one of its light atoms can be several times too low. The layer's copies are spectators, and whatever the equation names is added to them. Every structure has that same count, which stay whole on the slab but are arranged anew, and its energy is taken against the layer alone, as its own search arranged it, which needn't be the lowest way. What is added can squeeze the spectators into the rest of a small cell, which can cost more than on a wide face at this coverage. Only a metal atom that is added, bare or in a complex, may bond to spectators, and not if one of its ligands is their like. Any other bond to one counts as another species, and so as another step. Whether such a layer would form, or last at a process's temperature, isn't tested here. Each reactant and product is at its lowest found, in a cell of its own with the whole layer.", "the_layer_alone_in_rev-vdW-DF2": {"copies_by_their_bonds": {"N to 3 Ir": 4}}, "search": "The learned potential PET-MAD began 18 scans and 40 guesses with the bonds half made, tried tops in 112 further arrangements of the spectators, and refined the lowest. DFT tried 3 of its lowest paths, and a lower one may exist. Moves between sites, of the spectators too, are taken to be faster than the step.", "known_errors": ["Against 15 barriers of small molecules on Ru, Rh, Ir and NiAl, derived from measurements (three are those of functionals that match molecular beams, one of them RPBE), the mean absolute error was 0.41 eV (46% of the mean size) in rev-vdW-DF2, 0.50 (55%) in r²SCAN+rVV10, 0.35 (39%) in optB88-vdW and 0.16 (18%) in RPBE. On average rev-vdW-DF2 put the 7 from the gas 0.56 eV (77%) too low, the 5 splittings on the surface 0.29 eV (31%) too low and the 3 recombinations 0.28 eV (22%) too high. In rev-vdW-DF2, 29 differences between them of over 0.2 eV (0.87 on average) were 58% off, and 86% had the right sign. So rev-vdW-DF2 missed our pass mark (0.2 eV and 25%, with differences under 50% off and 85% right in sign). RPBE met it. Trends between faces are barely tested. No measured case had a halogen, a precursor or a large ligand, or was on Mo or a silicide.", "That check is of clean faces. Among spectators only two values were checked, water's binding among O on Ru and CO's barrier to burning among O on Rh (with 0.44 of a layer, against the measured 0.5), and the mean absolute error was 0.18 eV (20% of the mean size) in rev-vdW-DF2, 0.33 (37%) in r²SCAN+rVV10, 0.18 (21%) in optB88-vdW and 0.27 (30%) in RPBE. These are too few for a pass.", "A lower arrangement may exist. A fragment that is no step's reactant has seldom had such a start.", "Of 161 random states and tops on covered faces, a search twice as long from another seed found one lower by over 0.1 eV for 29 (18%), by 1.12 eV at most, and only a higher one for 25. It found one for 1 of the 2 that had none.", "In 14 random cases with no spin in the narrower cells, VASP's r²SCAN+rVV10 gave the saddles' heights over their two ends within 0.008 eV of this program's on average (1.0% of their mean size), and 0.04 eV at worst."], "outcome": "The top is a saddle that was converged on DFT's forces, with a negative curvature along its mode. DFT relaxations from its two sides gave the structures before and after it. Those could stop at 0.05 eV/Å, so either may be a shelf and no true minimum.", "top_above_the_reactants_eV": {"covered": {"rev-vdW-DF2": 1.28, "r²SCAN+rVV10": 1.24, "optB88-vdW": 1.33, "RPBE": 1.33, "range": "0.09 eV, 7% of their mean size (0.09 eV without RPBE)"}, "clean": {"rev-vdW-DF2": 1.1, "r²SCAN+rVV10": 1.05, "optB88-vdW": 1.17, "RPBE": 1.17}}, "top_above_the_products_eV": {"covered": {"rev-vdW-DF2": 0.55, "r²SCAN+rVV10": 0.58, "optB88-vdW": 0.58, "RPBE": 0.53, "range": "0.05 eV, 9% of their mean size (0.03 eV without RPBE)"}, "clean": {"rev-vdW-DF2": 0.63, "r²SCAN+rVV10": 0.68, "optB88-vdW": 0.66, "RPBE": 0.62}}, "reaction_energy_eV": {"covered": {"rev-vdW-DF2": 0.73, "r²SCAN+rVV10": 0.66, "optB88-vdW": 0.75, "RPBE": 0.8, "range": "0.14 eV, 19% of their mean size (0.09 eV without RPBE)", "signs": "agree"}, "clean": {"rev-vdW-DF2": 0.47, "r²SCAN+rVV10": 0.37, "optB88-vdW": 0.5, "RPBE": 0.54}}, "rise_of_the_top_from_the_clean_face_eV": {"rev-vdW-DF2": 0.62, "r²SCAN+rVV10": 0.66, "optB88-vdW": 0.59, "RPBE": 0.58, "range": "0.08 eV, 13% of their mean size (0.07 eV without RPBE)", "signs": "agree"}, "rates": {"about": "By transition-state theory, at kT/h over the highest in free energy of the top and the two sides, with no tunnelling, diffusion or count of equivalent paths. Where two fragments meet, a constant is per site, and is to be multiplied by both coverages. The adsorbate's atoms vibrate harmonically on a rigid slab, with imaginary modes and those under 50 cm⁻¹ raised to that, which understates the entropy of what is loosely bound. They leave out the layer's own vibrations and the entropy of its arrangements.", "°C": [200, 300, 400], "forward": {"rev-vdW-DF2_zero_point_change_to_the_top_eV": -0.13, "rev-vdW-DF2_prefactor_over_the_top_at_300_°C_per_s": "1.2e+13", "log10_rate_constant_per_s": {"rev-vdW-DF2": [0.7, 2.9, 4.5], "r²SCAN+rVV10": [1.1, 3.3, 4.8], "optB88-vdW": [0.2, 2.5, 4.1], "RPBE": [0.3, 2.5, 4.2], "range": [0.9, 0.8, 0.7], "range_without_RPBE": [0.9, 0.8, 0.7]}}, "backward": {"rev-vdW-DF2_zero_point_change_to_the_top_eV": -0.05, "rev-vdW-DF2_prefactor_over_the_top_at_300_°C_per_s": "9.2e+12", "log10_rate_constant_per_s": {"rev-vdW-DF2": [7.6, 8.6, 9.2], "r²SCAN+rVV10": [7.2, 8.3, 9.0], "optB88-vdW": [7.3, 8.3, 9.0], "RPBE": [7.8, 8.7, 9.4], "range": [0.6, 0.4, 0.4], "range_without_RPBE": [0.4, 0.3, 0.2]}}}, "in_rev-vdW-DF2": {"apart": {"CH*": "C to 3 Ir", "C*": "C to 3 Ir", "H*": "H to 1 Ir"}, "along_the_path": {"before": {"eV_against_the_top_on_the_structures_mesh": -1.29, "parting_C1–H2_Å": 1.1, "bonded": "C to 3 Ir"}, "top": {"eV_against_the_top_on_the_structures_mesh": 0.0, "parting_C1–H2_Å": 1.6, "bonded": "C to 3 Ir; H to 1 Ir"}, "after": {"eV_against_the_top_on_the_structures_mesh": -0.24, "parting_C1–H2_Å": 2.35, "bonded": "C to 3 Ir; H to 1 Ir"}}, "at_the_top": {"bonds_to_the_slab_Å": {"C1–Ir(s)": [1.93, 1.93, 2.07], "H2–Ir(s)": [1.66]}, "bader_charge_e": -0.35, "bader_charges_e": {"C1": -0.4, "H2": 0.05}, "work_function_eV": {"the_layer_alone": 5.93, "with_it": 5.92}, "wavenumbers_cm-1": "868i 381 502 539 599 1880", "to_the_nearest_spectators_Å": ["H2–N(l) 3.32", "C1–N(l) 4.05", "C1–N(l) 4.19"], "structure_Å": "C1 0.00 0.00 1.21; H2 0.02 -1.52 1.72; Ir(s) 1.36 0.69 0.02; Ir(s) 0.04 -1.74 0.07; Ir(s) -1.41 0.61 0.03; N(l) -2.74 -3.27 1.10; N(l) -1.26 3.84 1.14; N(l) 4.09 -0.91 1.10"}}, "run_times": ["a search for a fragment's layers with the learned potential PET-MAD (116 atoms): 1,474 s on 16 vCPUs (AMD EPYC).", "anneals by molecular dynamics, and relaxations with a learned potential, and not DFT (100 atoms): 90 s on one shared H100.", "relaxations with a learned potential, and not DFT (100 atoms): 1 s on one shared H100.", "rev-vdW-DF2 relaxation of a slab in our DFT code, 4 runs (100 atoms): 60 to 94 s each on 16 vCPUs (AMD EPYC).", "rev-vdW-DF2 single point on a slab in our DFT code, with a search for lower electronic states, 3 runs (100 to 102 atoms): 98 to 633 s each on 16 vCPUs (AMD EPYC, Intel Xeon).", "a search for a fragment's poses with the learned potential PET-MAD (98 atoms): 98 s on 16 vCPUs (AMD EPYC).", "a search for a step's saddles with the learned potential PET-MAD, 2 runs (98 to 102 atoms): 766 to 1,148 s each on 16 vCPUs (AMD EPYC).", "a search for a fragment's poses among spectators with the learned potential PET-MAD (102 atoms): 321 s on 16 vCPUs (AMD EPYC).", "rev-vdW-DF2 search for a saddle and its ends in our DFT code, with the learned potential PET-MAD choosing the steps (102 atoms): 1,052 s on 16 vCPUs (AMD EPYC).", "r²SCAN+rVV10 single point on a slab in our DFT code, with a search for lower electronic states, 2 runs (100 to 102 atoms): 194 to 1,028 s each on 16 vCPUs (AMD EPYC, Intel Xeon).", "optB88-vdW single point on a slab in our DFT code, with a search for lower electronic states, 2 runs (100 to 102 atoms): 56 to 122 s each on 16 vCPUs (AMD EPYC, Intel Xeon).", "RPBE single point on a slab in our DFT code, with a search for lower electronic states, 2 runs (100 to 102 atoms): 54 to 61 s each on 16 vCPUs (AMD EPYC).", "rev-vdW-DF2 force constants of an adsorbate by finite differences in our DFT code (102 atoms): 547 s on 16 vCPUs (Intel Xeon)."]}